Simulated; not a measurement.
{"formula": "Na5InO4", "space_group": "Pmmn", "property": "relaxed structure and formation energy", "method": {"name": "r²SCAN", "program": "dft", "known_error": "On oxides and halides in our tests, it missed measured formation enthalpies by 0.07 eV per atom and volumes by 1% on average. Its competing phases and elements may have used any of our builds. Put on one zero, their energies agreed within 0.13 meV per atom in nine of ten, but about one magnetic run in fifty ended in another state."}, "notes": ["A learned potential took the relaxation's first steps, and DFT finished it. No distortion of lower symmetry was looked for, except any that an order of spins or orbitals brings, so the crystal may be unstable against one.", "The hull is built from a list of measured and predicted phases of these elements, in the same method. Most of those were relaxed by a learned potential and then loosely by DFT, which in a few left the potential's cell as it was.", "A label such as Na1 counts that element's sites, in the structure's order.", "The formation energy is relative to bcc Na, tetragonal In and O₂ molecules.", "A real form can lie above another if it is made at high pressure or temperature. DFT can also misrank two forms, as r²SCAN puts rutile above anatase, and hcp Co above bcc.", "The gap of an oxide of Zn, Cd, In or tetravalent Sn in r²SCAN is often half the real one."], "structure": {"origin_choice": 2, "cell": {"a": 7.365, "b": 7.573, "c": 5.453}, "sites": [["Na", "2a", 0.25, 0.25, 0.1967], ["Na", "8g", 0.0101, 0.5554, 0.2557], ["In", "2b", 0.25, 0.75, 0.7794], ["O", "4e", 0.25, 0.5166, 0.9828], ["O", "4f", 0.5119, 0.25, 0.4216]], "relaxed_in": "r²SCAN", "before_relaxation": {"source": "a calculated one from the Materials Project", "space_group": "Pmmn", "origin_choice": 2, "cell": {"a": 7.356, "b": 7.557, "c": 5.444}, "sites": [["Na", "2a", 0.25, 0.25, 0.1964], ["Na", "8g", 0.0096, 0.5553, 0.2556], ["In", "2b", 0.25, 0.75, 0.779], ["O", "4e", 0.25, 0.5157, 0.9832], ["O", "4f", 0.5111, 0.25, 0.4224]]}}, "values": {"formation_energy_eV_per_atom": -1.561, "energy_above_hull_meV_per_atom": 6, "cohesive_energy_eV_per_atom": 3.48, "band_gap_eV": 2.34, "gap_is_direct": true, "least_direct_gap_eV": 2.34, "density_g_per_cm3": 3.21, "volume_Å3_per_atom": 15.21, "magnetic_order": "none", "dimensions_of_bonding": 3, "is_polar": false, "nearest_neighbours_Å": {"In–O": 2.07, "Na–O": 2.29}, "neighbours": {"Na1": "4 O (2 at 2.29 and 2 at 2.33 Å) [NaO₄ tetrahedron, angles 106 to 120°]", "Na2": "4 O at 2.30 to 2.49 Å [NaO₄, with angles of 86 to 125°]", "In": "4 O (2 at 2.07 and 2 at 2.09 Å) [InO₄ tetrahedron, angles 106 to 116°]", "O1": "1 In at 2.09 Å and 5 Na (3 at 2.33 and 2 at 2.38 Å)", "O2": "1 In at 2.07 Å and 5 Na (1 at 2.29, 2 at 2.30 and 2 at 2.49 Å)"}, "shortest_distances_of_other_pairs_Å": {"Na–Na": 2.8, "Na–In": 3.01}, "lowest_mixture_of_other_formulas": [{"formula": "Na2O", "space_group": "Fm-3m", "share_of_atoms": 0.6, "formation_energy_eV_per_atom": -1.356, "structure_is_from": "the Materials Project"}, {"formula": "NaInO2", "space_group": "R-3m", "share_of_atoms": 0.4, "formation_energy_eV_per_atom": -1.88, "structure_is_from": "the Materials Project"}], "energy_above_that_mixture_meV_per_atom": 5}, "notes_on_the_results": {"notes": ["Through its 4 O, Na1 shares edges with 4 Na, and corners with 8 Na (Na–O–Na 94 to 114°) and 4 In. Through its 4 O, Na2 shares edges with 3 Na and 1 In, and corners with 10 Na (Na–O–Na 80 to 172°) and 2 In. Through its 4 O, In shares edges with 4 Na, and corners with 12 Na.", "The crystal lies 6 meV per atom above another structure of this formula, one from the Materials Project in space group Pbca. That structure has a formation energy of −1.567 eV per atom and 15.1 Å³ per atom, and is listed with 80 atoms in its primitive cell. On its own mesh of k-points, that structure's gap is 2.3 eV in r²SCAN. The Materials Project or the COD lists a sample in that space group.", "The relaxed crystal is itself among the listed phases, one from the Materials Project, and the Materials Project or the COD lists a sample in its space group.", "No moments survive from a start with parallel spins.", "The band gap is direct, at Γ. The valence bands are as high at the zone-boundary point k = (0, 0, 0.5), to within 0.01 eV. Here k is in the reciprocal axes of the conventional cell."]}, "run_times": {"relaxation_and_ground_state": ["r²SCAN single point, 2 runs (20 atoms): 18 s (45 k-points, spin-polarised) and 24 s (128 k-points) on 4 vCPUs (AMD EPYC).", "r²SCAN relaxation (20 atoms, 45 k-points, 5 steps): 9 s on 16 vCPUs (AMD EPYC).", "r²SCAN single point with band energies (20 atoms, 45 k-points, bands at 55 k-points): 9 s on 16 vCPUs (AMD EPYC).", "r²SCAN single point with band energies (20 atoms, 45 k-points, bands at 22 k-points): 17 s on 4 vCPUs (AMD EPYC).", "Together these used 8.7 vCPU-minutes."]}}